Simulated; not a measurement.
{"formula": "Mg3PtGa3Si2", "space_group": "P-62m", "property": "optical response and colour of a metal", "method": {"name": "r²SCAN", "program": "dft", "known_error": "In our tests on 21 metals, its reflectance near 633 nm missed the measured one by 4 percentage points in the median, but by 19 to 28 in copper, TiN and AuAl₂, and in an earlier test by 38 in VN."}, "notes": ["The spectrum is that of independent particles, without local fields or spin–orbit coupling. The free electrons' damping isn't calculated, but taken as 0.1 eV. The transitions between bands are smeared by 0.1 eV, and their lifetimes, which would smooth peaks and dips, are left out.", "A reflectance is a flat surface's at normal incidence, and the colour is that of its mirror reflection in daylight. They and ε are means over polarisations. The film is free-standing and has that mean ε, and the sunlight is AM1.5G. The sphere is far smaller than the wavelength, and a value for a range is a mean over photon energy. The dip is the lowest clear local minimum from 390 to 750 nm, and its place is only rough.", "The lowest plasmon is taken as the first energy at which ε₁ rises through zero with an ε₂ under 2, or under 5 if that zero is sharp. The strongest peak of energy loss can lie far higher. Over 8 eV ε₁ often grazes zero, so the plasmon can be many eV wide, and another zero could have counted. Its energy hasn't been tested against measurement."], "structure": {"cell": {"a": 6.686, "c": 3.972}, "sites": [["Mg", "3f", 0.403, 0, 0], ["Pt", "1a", 0, 0, 0], ["Ga", "3g", 0.7461, 0, 0.5], ["Si", "2d", "1/3", "2/3", 0.5]], "relaxed_in": "r²SCAN", "starting_structure": "a calculated one from the Alexandria database"}, "values": {"unscreened_plasma_energy_of_free_electrons_eV": 4.55, "least_unscreened_plasma_energy_over_polarisations_eV": 4.1, "polarisation_of_plasmon_and_onset": "along c", "lowest_plasmon_eV": 15.68, "interband_onset_eV": null, "reflectance_percent": {"450 nm": 60, "550 nm": 58, "633 nm": 62, "650 nm": 61}, "permittivity_at_633_nm": {"ε1": 12, "ε2": 36}, "dip_in_reflectance": {"wavelength_nm": 500, "reflectance_percent": 55}, "interband_ε2": {"0.5 eV": 2.6, "0.75 eV": 11, "1 eV": 23, "1.25 eV": 28, "1.5 eV": 27, "2 eV": 37, "3 eV": 31, "5 eV": 7.1}, "colour_CIELAB": {"L*": 81, "a*": 5, "b*": 0, "C*": 5}, "sunlight_absorbed_by_an_opaque_piece_percent": 42, "daylight_through_a_10_nm_film_percent": 13, "width_of_hyperbolic_range_eV": 0.0, "absorption_of_a_small_sphere_in_water_um2_per_um3": {"400 to 700 nm": 8.5, "700 to 1350 nm": 3.3}, "mean_interband_ε2_from_800_to_2500_nm": 20}, "ground_state": {"method": "r²SCAN", "program": "dft", "energy_above_hull_meV_per_atom": 23, "magnetic_order": "none"}, "notes_on_the_results": {"notes": ["The free electrons' plasma energy is 4.55 eV (4.1 across c and 5.3 along c). The plasmon is given for light polarised along c, where the crystal conducts best. That polarisation's ε₁ first rises through zero at 0.83 eV, but with an ε₂ of 9.6 that is too damped to count as a plasmon. The lowest zero that is sharp, or has little loss, is the plasmon at 15.68 eV.", "Up to 8 eV, the mean ε₂ of the transitions between bands has local peaks of 37 at 2.0 eV and 32 at 2.7 eV. For light polarised along c, the ε₂ of the transitions between bands is already over 1 at 0.3 eV, the lowest energy that is looked at, so no onset is given. But it falls under 1 higher up. Counting only energies below 5 eV, it stays there longest from 0.47 eV, and that stretch ends at 0.70 eV. A clear window, in which it stays under 1 just above the plasmon, is looked for only where the plasmon lies under 5 eV.", "At 633 nm, by axis, ε is 23 + 42i across c and −8.8 + 25i along c. Depending on the polarisation, it reflects 61% across c and 64% along c, a contrast of 4 points by the unrounded values.", "Between 0.5 and 5 eV, a small sphere of it in water absorbs with its most prominent peak at 0.81 eV, where its cross-section for each volume is 4.6 μm² per μm³ and ε is −3.7 + 8.9i for the polarisation that absorbs most. By 5 eV that cross-section has risen further, to 59. The sphere's plasmon needs ε₁ near −3.5 and a small ε₂.", "From 1.72 eV to 2.35 eV, ε₁ is negative for one polarisation and positive for another, and that is the widest of several such stretches. But to count as hyperbolic it has to be larger in size than ε₂ in both, and no such range is 0.05 eV wide. Within that stretch it comes nearest at 2.02 eV, where ε is 17 + 44i across c and −8.2 + 22i along c."]}, "run_times": {"this_property": ["r²SCAN single point with independent-particle optics (9 atoms, 539 k-points, 99 bands, k·p interpolation between the k-points): 61 s on 4 vCPUs (AMD EPYC)."]}}